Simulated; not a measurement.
{"formula": "Tl3Pu3TiS8", "space_group": "R-3m", "property": "relaxed structure and formation energy", "method": {"name": "r²SCAN+rVV10", "program": "dft", "known_error": "On compounds of Pa to Cm in our tests, with or without rVV10, it missed over 50 measured formation enthalpies by 0.07 to 0.08 eV per atom and 147 volumes by 2.2% on average."}, "notes": ["A learned potential took the relaxation's first steps, and DFT finished it. No distortion of lower symmetry was looked for, except any that an order of spins or orbitals brings, so the crystal may be unstable against one.", "The values with spin–orbit coupling rest on a further run, with no atom moved and the spins started along c. All the others leave it out. With Pa to Cm we haven't tested the coupling's effect on the formation energy against measurement, and it can differ much between functionals and between programs.", "The hull is built from a list of measured and predicted phases of these elements, in the same method. Most of those were relaxed by a learned potential and then loosely by DFT, which in a few left the potential's cell as it was.", "In our tests the cohesive energies of 22 transition metals missed by 0.4 eV per atom on average, and a compound carries its elements' errors in proportion.", "In our tests the cohesive energies of Th to Cm missed by up to 1 eV per atom.", "Without spin–orbit coupling, which lowers free atoms of Tl, Pb, Bi and Po, the cohesive energy is too high.", "The density takes Pu's mass number as 244.", "A label such as S1 counts that element's sites, in the structure's order.", "Our list of phases has no other structure of this formula, so none was compared.", "A partly filled 5f shell has several states in r²SCAN, and a calculation can end in one that is up to 0.1 eV per atom above the lowest, with another gap and another ranking of the magnetic orders.", "The moments on plutonium are the spins alone, without the orbital moment, which opposes the spin and is usually as large or larger. The real moments on plutonium, and their order, may be quite different, or they may vanish. With five 5f electrons plutonium's real moment is about 1 μB at most, and with six it is zero, so a larger spin here doesn't mean a larger real moment.", "Plutonium has no stable isotope, so this crystal is radioactive.", "With spin–orbit coupling a gap in r²SCAN+rVV10 is usually too narrow, so it needn't be nearer the real one than the gap without.", "r²SCAN+rVV10 can choose the wrong magnetic order, or give one to a crystal that really has none."], "structure": {"cell": {"a": 7.928, "c": 22.257}, "sites": [["Tl", "9d", 0.5, 0, 0.5], ["Pu", "9e", 0.5, 0, 0], ["Ti", "3a", 0, 0, 0], ["S", "6c", 0, 0, 0.2649], ["S", "18h", 0.1504, 0.8496, 0.0628]], "relaxed_in": "r²SCAN+rVV10", "before_relaxation": {"source": "a calculated one from the Alexandria database", "space_group": "R-3m", "cell": {"a": 7.856, "c": 22.689}, "sites": [["Tl", "9d", 0.5, 0, 0.5], ["Pu", "9e", 0.5, 0, 0], ["Ti", "3a", 0, 0, 0], ["S", "6c", 0, 0, 0.2673], ["S", "18h", 0.1536, 0.8464, 0.0619]]}}, "values": {"formation_energy_eV_per_atom": -1.488, "energy_above_hull_meV_per_atom": 41, "cohesive_energy_eV_per_atom": 4.67, "band_gap_eV": 0.2, "gap_is_direct": true, "least_direct_gap_eV": 0.2, "density_g_per_cm3": 6.78, "volume_Å3_per_atom": 26.92, "magnetic_order": "antiferromagnetic", "kind_of_order_is_decided_in_this_method": true, "net_moment_μB_per_formula_unit": 0.0, "formation_energy_with_spin_orbit_eV_per_atom": -1.444, "band_gap_with_spin_orbit_eV": 0.0, "dimensions_of_bonding": 3, "is_polar": false, "nearest_neighbours_Å": {"Ti–S": 2.49, "Pu–S": 2.75, "Tl–S": 3.16}, "neighbours": {"Tl": "6 S (2 at 3.16 and 4 at 3.18 Å)", "Pu": "6 S (2 at 2.75 and 4 at 2.78 Å) [PuS₆ octahedron, angles 77 to 103°]", "Ti": "6 S at 2.49 Å [TiS₆ octahedron]", "S1": "3 Pu at 2.75 Å and 3 Tl at 3.16 Å", "S2": "1 Ti at 2.49 Å, 2 Pu at 2.78 Å and 2 Tl at 3.18 Å"}, "shortest_distances_of_other_pairs_Å": {"Tl–Tl": 3.96, "Pu–Pu": 3.96, "Pu–Ti": 3.96}, "lowest_mixture_of_other_formulas": [{"formula": "Pu2S3", "space_group": "Pnma", "share_of_atoms": 0.5, "formation_energy_eV_per_atom": -2.157, "structure_is_by_analogy": true}, {"formula": "Tl4TiS4", "space_group": "P2_1/c", "share_of_atoms": 0.45, "formation_energy_eV_per_atom": -0.832, "structure_is_from": "the Materials Project"}, {"formula": "TiS2", "space_group": "P-3m1", "share_of_atoms": 0.05, "formation_energy_eV_per_atom": -1.515, "structure_is_from": "the Materials Project"}], "energy_above_that_mixture_meV_per_atom": 41}, "notes_on_the_results": {"notes": ["Through its 6 S, Tl shares edges with 4 Tl, 4 Pu and 2 Ti, and corners with 6 Pu. Through its 6 S, Pu shares edges with 4 Tl, 4 Pu and 2 Ti, and corners with 6 Tl. Through its 6 S, Ti shares edges with 6 Tl and 6 Pu.", "The formation energy is relative to hcp Tl, distorted δ-Pu (not its usual form, antiferromagnetic in r²SCAN+rVV10, unlike the real metal), ω-Ti (lower in r²SCAN+rVV10 than its usual form) and orthorhombic S₈.", "Its gap is called direct or indirect in the zone of the magnetic cell, which is twice as large as the crystal's primitive cell and folds its bands. r²SCAN puts the filled 5f levels of plutonium too high and the empty ones too low, so the real gap may be much wider than r²SCAN's.", "With spin–orbit coupling any gap is at most 0.02 eV."]}, "run_times": {"relaxation_and_ground_state": ["The learned potential PET-OMat, first guess at the structure, which DFT may not use (15 atoms): 8 s on 4 vCPUs (Intel Xeon).", "r²SCAN+rVV10 single point (15 atoms, 25 k-points, spin-polarised): 5.7 min on 4 vCPUs (Intel Xeon).", "r²SCAN+rVV10 single point, 8 runs (spin-polarised, light settings): from 25 s (30 atoms, 64 k-points) to 3.7 min (60 atoms, 64 k-points) on 16 vCPUs, summing to 11 min.", "r²SCAN+rVV10 relaxation, 4 runs (spin-polarised): from 1.7 min (15 atoms, 400 k-points, 4 steps) to 6.1 min (30 atoms, 200 k-points, 4 steps) on 16 vCPUs, summing to 12 min.", "r²SCAN+rVV10 single point with band energies, 3 runs (30 atoms, spin-polarised): from 49 s (25 k-points, bands at 8 k-points) to 4.5 min (200 k-points, bands at 39 k-points) on 16 vCPUs, summing to 7.4 min.", "r²SCAN+rVV10+SOC single point with band energies (30 atoms, 25 k-points, bands at 8 k-points): 20 min on 16 vCPUs (Intel Xeon).", "Together these used 14 vCPU-hours."]}}